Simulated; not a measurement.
{"fragment": "SiH2Cl", "formula": "SiH2Cl", "covered_by": "F*, 15 in the cell, or 12.1 a nm²", "face": "tetragonal WSi₂(112)", "about": "Part of a network of reactions for the thermal atomic layer deposition of WSi2 on itself. The slab was cut from the crystal at rev-vdW-DF2's lattice (a = 3.226, c = 7.858 Å), and is 8.4 Å thick, with its lowest 57% of atoms held and Si outermost. In rev-vdW-DF2 it had the lowest surface energy of 19 endings of 9 low-index faces that aren't polar, each in its smallest cell, at chemical potentials midway between those of the film's equilibria with its two neighbouring solids. In rev-vdW-DF2's tests of this slab with Cl, CO and an adatom, a finer k-mesh than the energies' moved an energy of adsorption by up to 0.005 eV (0.3%), a wider cell (where the site was the same) by 0.04 eV (2.4%), and more held layers by 0.09 eV (5.5%), where the percentages are of those energies' mean size. Its outer atoms shift off their symmetric places, in patterns that lie within 0.02 eV a cell of one another. The film is taken to be this form of the crystal, though it may grow in another, or be amorphous.", "method": "Plane-wave PAW DFT in our DFT code. rev-vdW-DF2 made the structures and vibrations, from starts that learned potentials proposed, and r²SCAN+rVV10, optB88-vdW and RPBE are single points on those structures. optB88-vdW is close kin to rev-vdW-DF2, so their agreement shows little. RPBE has no dispersion, so it binds large fragments too weakly, to the slab and to each other. A star marks what is adsorbed. Energies are electronic, with no zero-point energy unless they say so. PET-MAD ran with D3 dispersion. The slab is W24Si60, with its lowest 48 atoms held, in a cell of 1.24 nm² by 25 Å, with a dipole correction. Its k-mesh is 2×2 shifted for structures and 3×3 for energies, which are extrapolated from a Gaussian smearing of 0.2 eV. Each energy had a search for lower electronic states. rev-vdW-DF2's also tested for a magnet, and the other methods have spin only where it found one. In a bond or a structure the slab's atoms are marked (s) and the layer's (l), and z is from the slab's highest atom under the layer alone. Atoms count as bonded within 1.22 times the sum of their covalent radii plus 0.1 Å, and hollows of different stacking aren't told apart. Wavenumbers are with the slab held still, so by the reduced mass the stretch of a bond to one of its atoms is too low, by up to about half where that atom is much the lighter. The layer is held still too, so the stretch of a heavy atom's bond to one of its light atoms can be several times too low. The layer's copies are spectators, and whatever the equation names is added to them. Every structure has that same count, which stay whole on the slab but are arranged anew, and its energy is taken against the layer alone, as its own search arranged it, which needn't be the lowest way. What is added can squeeze the spectators into the rest of a small cell, which can cost more than on a wide face at this coverage. Only a metal atom that is added, bare or in a complex, may bond to spectators, and not if one of its ligands is their like. Any other bond to one counts as another species, and so as another step. Whether such a layer would form, or last at a process's temperature, isn't tested here.", "the_layer_alone_in_rev-vdW-DF2": {"copies_by_their_bonds": {"F to 1 Si": 10, "F to 1 Si and 1 W": 4, "F to 2 Si": 1}, "it_rebuilds_the_face": "It moves atoms of the slab by up to about 1.5 Å."}, "known_errors": ["Against 9 binding energies of H, O and small molecules on Ru, Rh and Ir, derived from measurements, the mean absolute error was 0.33 eV (29% of the mean size) in rev-vdW-DF2, 0.49 (43%) in r²SCAN+rVV10, 0.33 (29%) in optB88-vdW and 0.29 (25%) in RPBE. In rev-vdW-DF2, all of them were too strong. RPBE's error is mostly that of NH₃ and two alkanes, which it binds too weakly or not at all. In rev-vdW-DF2, 7 differences between them of over 0.2 eV (0.61 on average) were 25% off, and 100% had the right sign. So rev-vdW-DF2 missed our pass mark (0.2 eV and 25%, with differences under 50% off and 85% right in sign). Trends between faces are barely tested. No measured case had a halogen, a precursor or a large ligand, or was on Mo or a compound.", "That check is of clean faces. Among spectators only two values were checked, water's binding among O on Ru and CO's barrier to burning among O on Rh (with 0.44 of a layer, against the measured 0.5), and the mean absolute error was 0.18 eV (20% of the mean size) in rev-vdW-DF2, 0.33 (37%) in r²SCAN+rVV10, 0.18 (21%) in optB88-vdW and 0.27 (30%) in RPBE. These are too few for a pass.", "A lower arrangement may exist. A fragment that is no step's reactant has seldom had such a start.", "Of 161 random states and tops on covered faces, a search twice as long from another seed found one lower by over 0.1 eV for 29 (18%), by 1.12 eV at most, and only a higher one for 25. It found one for 1 of the 2 that had none.", "In 14 random cases with no spin in the narrower cells, VASP's r²SCAN+rVV10 gave the saddles' heights over their two ends within 0.008 eV of this program's on average (1.0% of their mean size), and 0.04 eV at worst."], "search": "The learned potential PET-MAD relaxed 124 starts, and then 64 changes to the lowest. Some were set aside, as it bonded to a spectator (13 starts); one of the slab's atoms left its site (9 starts); it broke up (6 starts); a spectator rose out of contact with the slab (6 starts). Another learned potential relaxed the lowest again. DFT relaxed 4 of the proposed structures.", "reaction": "SiH4(g) + HCl(g) → SiH2Cl* + 1.5 H2(g)", "its_energy_eV": {"covered": {"rev-vdW-DF2": -1.1, "r²SCAN+rVV10": -1.14, "optB88-vdW": -1.33, "RPBE": -0.18, "range": "1.15 eV, 123% of their mean size (0.23 eV without RPBE)", "signs": "agree"}, "clean": {"rev-vdW-DF2": -1.7, "r²SCAN+rVV10": -1.8, "optB88-vdW": -1.76, "RPBE": -1.2}}, "rise_from_the_clean_face_eV": {"rev-vdW-DF2": 0.6, "r²SCAN+rVV10": 0.66, "optB88-vdW": 0.43, "RPBE": 1.03, "range": "0.60 eV, 88% of their mean size (0.23 eV without RPBE)", "signs": "agree"}, "in_rev-vdW-DF2": {"bonded": "Si to 1 Si", "bonded_on_the_clean_face": "Si to 1 Si", "bonds_to_the_slab_Å": {"Si1–Si(s)": [2.38]}, "own_bonds_Å": {"Si1–H2": 1.49, "Si1–H3": 1.49, "Si1–Cl4": 2.09}, "bader_charge_e": 0.19, "bader_charges_e": {"Si1": 2.1, "H2": -0.6, "H3": -0.6, "Cl4": -0.71}, "work_function_eV": {"the_layer_alone": 6.52, "with_it": 6.13}, "wavenumbers_cm-1": "50 60 73 114 285 438 491 643 743 887 2178 2205", "to_the_nearest_spectators_Å": ["H3–F(l) 2.71", "Cl4–F(l) 3.11", "Cl4–F(l) 3.24"], "structure_Å": "Si1 0.00 0.00 1.52; H2 0.52 1.22 2.20; H3 0.54 -1.26 2.09; Cl4 -2.08 -0.02 1.71; Si(s) 0.35 0.15 -0.83; F(l) 1.95 -3.31 1.02; F(l) -2.13 -2.37 -0.33; F(l) -2.69 3.01 0.73"}, "notes_on_the_results": {"doubts": ["SiH2Cl*, with the layer, moves an atom of the slab by about 1.61 Å, so it doesn't simply lie on the face as that was cut."]}, "run_times": ["a search for a fragment's layers with the learned potential PET-MAD (113 atoms): 4,293 s on 16 vCPUs (AMD EPYC).", "anneals by molecular dynamics, and relaxations with a learned potential, and not DFT (99 atoms): 111 s on one shared H100.", "relaxations with a learned potential, and not DFT, 2 runs (99 to 103 atoms): 2 to 3 s each on one shared H100.", "rev-vdW-DF2 relaxation of a slab in our DFT code, 9 runs (99 to 103 atoms): 69 to 327 s each on 16 vCPUs (AMD EPYC, Intel Xeon).", "rev-vdW-DF2 single point on a slab in our DFT code, with a search for lower electronic states, 3 runs (99 to 103 atoms): 65 to 290 s each on 16 vCPUs (AMD EPYC, Intel Xeon).", "a search for a fragment's poses with the learned potential PET-MAD (88 atoms): 281 s on 16 vCPUs (AMD EPYC).", "a search for a fragment's poses among spectators with the learned potential PET-MAD (103 atoms): 1,071 s on 16 vCPUs (AMD EPYC).", "r²SCAN+rVV10 single point on a slab in our DFT code, with a search for lower electronic states, 2 runs (99 to 103 atoms): 127 to 165 s each on 16 vCPUs (AMD EPYC).", "optB88-vdW single point on a slab in our DFT code, with a search for lower electronic states, 2 runs (99 to 103 atoms): 42 to 46 s each on 16 vCPUs (AMD EPYC).", "RPBE single point on a slab in our DFT code, with a search for lower electronic states, 2 runs (99 to 103 atoms): 41 to 50 s each on 16 vCPUs (AMD EPYC).", "rev-vdW-DF2 force constants of an adsorbate by finite differences in our DFT code (103 atoms): 255 s on 16 vCPUs (AMD EPYC)."]}